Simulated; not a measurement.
{"formula": "K2AsTe2", "space_group": "Pnma", "property": "spin–orbit splittings at the band edges", "method": {"name": "r²SCAN with spin–orbit coupling", "program": "dft", "known_error": "In our tests on 11 semiconductors with no atom heavier than tellurium, r²SCAN's split-off energies were typically 5% under the measured ones (in Carrier and Wei, arXiv:cond-mat/0403409), while its gaps are usually too narrow, and its spin splittings have had only one test against measurement (Sakano et al., arXiv:1205.3005)."}, "notes": ["The bands, and so the gap, were made self-consistent with spin–orbit coupling, with no atom moved.", "The crystal has an inversion, which with time reversal keeps every level twofold, so no band's spins are split.", "Coordinates of k are in the reciprocal axes of the conventional cell.", "The remaining notes are on the crystal's structure and ground state.", "The gap in r²SCAN+rVV10 is typically 20 to 30% too narrow, by our tests."], "structure": {"cell": {"a": 19.789, "b": 8.268, "c": 9.015}, "sites": [["K", "4c", 0.0431, 0.25, 0.0812], ["K", "4c", 0.1889, 0.25, 0.5008], ["K", "4c", 0.2153, 0.25, 0.8981], ["K", "4c", 0.4426, 0.25, 0.9249], ["As", "4c", 0.3483, 0.25, 0.312], ["As", "4c", 0.387, 0.25, 0.575], ["Te", "8d", 0.0807, 0.0043, 0.7399], ["Te", "8d", 0.1797, 0.5071, 0.1855]], "relaxed_in": "r²SCAN+rVV10", "starting_structure": "a measured one from the Crystallography Open Database"}, "values": {"r²SCAN_gap_without_the_coupling_eV": 1.26, "r²SCAN_gap_with_the_coupling_eV": 1.19, "valence_top_at": "Γ", "conduction_bottom_at": "zone-boundary point k = (0, 0, 0.5)", "valence_spin_splitting_meV": 0, "valence_spin_splitting_coefficient_α_eV_Å": 0, "conduction_spin_splitting_meV": 0, "conduction_spin_splitting_coefficient_α_eV_Å": 0}, "ground_state": {"method": "r²SCAN+rVV10", "program": "dft", "energy_above_hull_meV_per_atom": 0, "magnetic_order": "none"}, "notes_on_the_results": {"notes": ["Without the coupling, neither edge is a threefold level that lies clear of the other bands, so no split-off energy is given."]}, "run_times": {"this_property": ["r²SCAN single point (40 atoms, 8 k-points): 39 s on 4 vCPUs (Intel Xeon).", "r²SCAN single point (40 atoms, 24 k-points): 43 s on 16 vCPUs (Intel Xeon).", "r²SCAN single point with band energies, 2 runs (40 atoms, 8 k-points): 41 s (bands at 16 k-points) and 45 s (bands at 28 k-points) on 16 vCPUs (Intel Xeon).", "r²SCAN+SOC single point with band energies (40 atoms, 8 k-points, with a search for the band edges over many further k-points): 1.9 min on 16 vCPUs (Intel Xeon).", "Together these used 68 vCPU-minutes."]}}